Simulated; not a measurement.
{"formula": "Ca2Cu5Zn4", "space_group": "Fmmm", "property": "orbital make-up of the electronic states", "method": {"name": "r²SCAN, with Löwdin's projections of the states", "program": "our DFT code", "known_error": "In our tests on 61 crystals, our DFT code and VASP agreed within 0.05 eV on a centre and 1 point on a share nine times in ten, but another choice of orbitals often changes a share by 10 to 60% of itself, and typically moves a centre by 0.1 eV, or by 0.3 for an early metal's d and 0.7 for a metal's p."}, "notes": ["Our DFT code projects the states on free atoms' orbitals, made orthogonal by Löwdin's method, and our own script averages over energy, so counts and shares are approximate.", "A shell's centre is the mean energy of the middle 80% of its filled states, over all its element's atoms, and its marks are the means around their 10% and 90% points. Its count includes its share of the bonds, so a formally empty shell has one too.", "In our tests against measurement (in arXiv:1505.05245 and arXiv:2007.11150), r²SCAN put the d states of Zn and Cd 1.6 to 3.2 eV too high.", "Energies are from the Fermi level, and states are counted down to −12 eV, or −17 for Zn 3d. A shell may have gaps between its marks, so its centre is a mean and needn't be a level. Weight in a distant band can pull a mark far out, and the centre too.", "Densities of states are of both spins, and are converged to about 5%, except beside narrow peaks and in dips. Those at the Fermi level are averaged over about 0.1 eV, so beside a steep edge they take in its tail.", "The empty d shell of Ca is projected on for the shares, and not for the counts.", "The d shell of Ca is wide enough to take in part of the neighbours' states, so its weight at the Fermi level can be too high."], "caution": "Some of these results are doubtful; see the notes after them.", "structure": {"cell": {"a": 5.283, "b": 8.974, "c": 15.463}, "sites": [["Ca", "8i", 0, 0, 0.3637], ["Cu", "4a", 0, 0, 0], ["Cu", "8e", 0.25, 0.25, 0], ["Cu", "8f", 0.25, 0.25, 0.25], ["Zn", "16m", 0, 0.1602, 0.1278]], "relaxed_in": "r²SCAN", "starting_structure": "a calculated one from the Alexandria database"}, "values": {"filled_shells": {"Cu 3d": {"electrons_per_atom": 9.8, "centre_eV": -3.1, "lower_mark_eV": -4.0, "upper_mark_eV": -2.4}, "Zn 3d": {"electrons_per_atom": 10.0, "centre_eV": -7.48, "lower_mark_eV": -7.7, "upper_mark_eV": -7.1}}, "states_at_the_fermi_level_per_eV_per_atom": 0.41, "mean_states_per_eV_per_atom_in_ranges_from_the_fermi_level": {"−1.5 to 0 eV": 0.37, "−0.3 to 0 eV": 0.39, "0 to 0.3 eV": 0.36, "0 to 1.5 eV": 0.36}, "shares_at_the_fermi_level_percent": {"Ca 3d": 22, "Cu 3d": 11, "Zn 3d": 1, "the rest": 67}, "states_at_the_fermi_level_per_eV_per_atom_of_its_element": {"Ca 3d": 0.49, "Cu 3d": 0.098, "Zn 3d": 0.008}}, "ground_state": {"method": "r²SCAN", "program": "our DFT code", "energy_above_hull_meV_per_atom": 48, "magnetic_order": "none"}, "notes_on_the_results": {"notes": ["Within 1.5 eV of the Fermi level the density of states, per eV and atom and averaged over about 0.1 eV, is highest (0.45) at −0.55 eV. Within 1.5 eV of the Fermi level it is lowest (0.30) at the lower end of that range.", "The rest of the states lies in shells that aren't named, such as most elements' outer s, or in no orbital, as between the atoms. At the Fermi level it is so large that the named shells are a poor description. Most metals' empty p shells aren't projected on, so their neighbours' counts and shares take in part of that weight."]}, "run_times": {"this_property": ["Our DFT code, r²SCAN single point with density of states, 2 runs (11 atoms, 8×8×8 k-mesh, 15×15×15 k-mesh for the density of states): 72 to 74 s each on 16 vCPUs (Intel Xeon).", "Of these, the runs added for the analysis of the shells (methods run: r²SCAN) used 19 vCPU-minutes.", "Of these, the runs added for the analysis of the Fermi level (methods run: r²SCAN) used 20 vCPU-minutes.", "A calculation may also rest on runs that weren't added for it."]}}